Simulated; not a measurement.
{"formula": "MgAu2(SO4)4", "space_group": "Fdd2", "property": "band gap under pressure", "method": {"name": "r²SCAN, from cells of slightly less and more volume with the shape and atoms relaxed, at 0 K", "program": "dft", "known_error": "In our tests of r²SCAN on nine mostly stiff crystals without moments, the gap's dE/d ln V was on average 1.0 eV from the measured one and its dE/dP 7 meV per GPa, though a soft crystal's error per GPa can be many times that."}, "notes": ["The slopes leave out spin–orbit coupling, which can change them.", "The remaining notes are on the crystal's structure and ground state.", "In our tests on compounds of Rh, Ir, Pd, Pt or Au with oxygen or a halogen, the gap in r²SCAN was typically 30 to 50% narrower than HSE06's, which may itself be too wide."], "caution": "Some of these results are doubtful; see the notes after them.", "structure": {"cell": {"a": 14.515, "b": 16.761, "c": 10.364}, "sites": [["Mg", "8a", 0, 0, 0.0002], ["Au", "16b", 0.0946, 0.1222, 0.5499], ["S", "16b", 0.0565, 0.1272, 0.2594], ["S", "16b", 0.1122, 0.3798, 0.0949], ["O", "16b", 0.0283, 0.3257, 0.0711], ["O", "16b", 0.0298, 0.3228, 0.7782], ["O", "16b", 0.0492, 0.074, 0.1505], ["O", "16b", 0.0626, 0.0756, 0.8713], ["O", "16b", 0.0665, 0.0732, 0.3767], ["O", "16b", 0.0939, 0.4414, 0.1867], ["O", "16b", 0.1215, 0.1741, 0.7176], ["O", "16b", 0.1191, 0.434, 0.5034]], "relaxed_in": "r²SCAN", "starting_structure": "a calculated one from the Materials Project"}, "values": {"gap_slope_with_pressure_meV_per_GPa": 13.7, "gap_slope_with_log_volume_eV": -0.54, "least_direct_gap_slope_with_log_volume_eV": -0.54, "hydrostatic_bulk_modulus_GPa": 39.5}, "ground_state": {"method": "r²SCAN", "program": "dft", "energy_above_hull_meV_per_atom": 0, "band_gap_eV": 2.29, "band_gap_with_spin_orbit_eV": 2.34, "magnetic_order": "none"}, "notes_on_the_results": {"notes": ["With 2% less and more volume (steps of 0.02 in ln V), and the shape and atoms relaxed, the pressure changes by +0.84 and −0.74 GPa, which is a bulk modulus of 39.5 GPa. Each 1% of volume changes a by 0.11%, b by 0.67% and c by 0.22%.", "The r²SCAN gap changes by +9 meV when squeezed and by −13 meV when stretched, so dE/d ln V is −0.54 eV and dE/dP is 13.7 meV per GPa.", "The least direct gap changes by +9 meV when squeezed and by −13 meV when stretched, so its dE/d ln V is −0.54 eV and its dE/dP is 13.6 meV per GPa.", "A slope of under 1 eV in the volume is within the method's error, so even its sign is unsure."]}, "run_times": {"this_property": ["r²SCAN relaxation in a fixed cell, 6 runs (46 atoms, 75 k-points): from 69 s (2 steps) to 2.5 min (6 steps) on 16 vCPUs (AMD EPYC), summing to 11 min.", "r²SCAN single point with band energies, 3 runs (46 atoms, bands at 14 k-points): from 23 s to 25 s (both of those: 16 k-points) on 16 vCPUs (AMD EPYC), summing to 72 s.", "Together these used 3.2 vCPU-hours."]}}